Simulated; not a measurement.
{"formula": "Ti5Ge3", "space_group": "P6_3/mcm", "property": "relaxed structure and ground state", "method": {"name": "SCAN", "program": "VASP 6.6.1", "in_general": "The crystal is relaxed with density functional theory in VASP, a plane-wave PAW code, using SCAN, a meta-GGA functional, with spin. DFT starts from a learned potential's guess (PET-MAD or PET-OMat) where that lies near the starting structure, and from the starting structure too where the guess goes far. A few collinear magnetic orders are tried wherever a moment survives, and the relaxation keeps the starting symmetry unless such an order lowers it. All this is at 0 K, for perfectly ordered crystals, without zero-point energy, spin–orbit coupling, a Hubbard U or long-range dispersion forces. VASP gives the energies, forces and stresses, and our own optimiser moves the atoms and the cell, with the stress corrected for the finite cutoff."}, "structure": {"cell": {"a": 7.522, "c": 5.171}, "sites": [["Ti", "4d", "1/3", "2/3", 0], ["Ti", "6g", 0.2505, 0, 0.25], ["Ge", "6g", 0.6099, 0, 0.25]], "relaxed_in": "SCAN", "starting_structure": "a measured one from the Crystallography Open Database", "before_relaxation": {"space_group": "P6_3/mcm", "cell": {"a": 7.537, "c": 5.223}, "sites": [["Ti", "4d", "1/3", "2/3", 0], ["Ti", "6g", 0.23, 0, 0.25], ["Ge", "6g", 0.6, 0, 0.25]]}}, "values": {"volume_Å3_per_atom": 15.84, "density_g_per_cm3": 5.99, "formation_energy_eV_per_atom": -0.78, "band_gap_eV": 0.0, "magnetic_order": "none"}, "measured": ["Measured at an unlisted temperature: a = 7.537 Å and c = 5.223 Å (Journal of Metals 3, 772, 1951; COD 1539020). The relaxed volume is 1.4% smaller. In the measured cell, the relaxed fractional coordinates put every atom within 0.16 Å of its measured place."], "notes_on_the_results": {"notes": ["Relaxed Ti₅Ge₃: space group P6_3/mcm, 16 atoms in the primitive cell, 15.84 Å³ per atom, 5.99 g/cm³", "Neighbours: Ti1 has 8 Ti (2 at 2.59 and 6 at 3.15 Å) and 6 Ge at 2.66 Å. Ti2 has 5 Ge (2 at 2.58, 1 at 2.70 and 2 at 2.79 Å) and 10 Ti (4 at 3.15, 4 at 3.20 and 2 at 3.26 Å). Ge has 9 Ti at 2.58 to 2.79 Å and 2 Ge at 3.07 Å.", "Formation energy: −0.780 eV per atom, from ω-Ti (space group P6/mmm, ferrimagnetic in SCAN, unlike the real metal; SCAN puts this form 27 meV per atom lower than hcp Ti) and Ge (space group Fd-3m).", "Magnetism: no moments.", "This is the lowest state found from two collinear starts. On the structure relaxed from parallel spins, rougher runs with fewer k-points give the states these energies in meV per magnetic atom: parallel, −3.5; no moments, 0. With each relaxed and with the full k-points, none of them keeps its moments. The atoms that count as magnetic here are 2/5 of the Ti.", "Band gap (SCAN): none, so it is a metal. The density of states at the Fermi level, averaged over about 0.1 eV, is 0.53 per eV per atom."]}, "run_times": {"this_calculation": ["VASP, SCAN single point, 2 runs (16 atoms, light settings): 12 min (150 k-points) and 16 min (36 k-points, spin-polarised) on 4 vCPUs (AMD EPYC).", "VASP, SCAN single point, 4 runs (16 atoms): from 9.8 min (216 k-points) to 29 min (216 k-points, spin-polarised) on 16 vCPUs (AMD EPYC), summing to 75 min.", "The learned potential PET-OMat, finite-difference Hessian to precondition DFT's relaxation, 2 runs (16 atoms): 9 to 18 s each on 4 vCPUs (AMD EPYC).", "VASP, SCAN relaxation, 2 runs (16 atoms): 17 min (96 k-points, 4 steps) and 34 min (216 k-points, 3 steps) on 16 vCPUs (AMD EPYC).", "VASP, SCAN single point with band energies (16 atoms, 216 k-points, bands at 68 k-points): 19 min on 16 vCPUs (AMD EPYC).", "Together these used 40 vCPU-hours."]}}